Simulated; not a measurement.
{"formula": "Ba2CoNbO6", "space_group": "I4/mmm", "property": "effective masses", "method": {"name": "r²SCAN+U without spin–orbit coupling or phonons, as the bare bands' conductivity masses, averaged over each edge's carriers at 300 K", "program": "The DFT code and BoltzTraP2 26.3.1"}, "notes": ["A carrier's mass is the harmonic mean over directions.", "The distance to the next band is the least at one k-point, among the states within 0.1 eV of the edge.", "The masses are averaged over magnetic domains.", "The moments are held in their order, which a real crystal may have lost at 300 K. Another order, even of nearly the same energy, can halve or double a heavy mass.", "These masses can depend strongly on the U, and with the same U two codes differed by a quarter in one of our tests. Real carriers in such a crystal may hop as small polarons, which are left out.", "The remaining notes are on the crystal's structure and ground state.", "In our tests on oxides, the gap in r²SCAN with a U missed measured ones by 0.5 eV on average, and was about as often too wide as too narrow.", "r²SCAN+U can choose the wrong magnetic order, or give one to a crystal that really has none.", "With a U, an order of the d orbitals can distort a crystal far more than it really does."], "caution": "Some of these results are doubtful; see the notes after them.", "values": {"electron_mass_mₑ": 3.6, "electron_masses_by_direction_mₑ": {"in the ab plane": 4.8, "along c": 2.4}, "electron_density_of_states_mass_mₑ": 8.2, "effective_density_of_conduction_states_at_300_K_per_cm3": 5.8e+20, "distance_to_the_next_conduction_band_of_its_spin_eV": 0.0, "hole_mass_mₑ": 1.3, "hole_masses_by_direction_mₑ": {"in the ab plane": 1.7, "along c": 0.82}, "hole_density_of_states_mass_mₑ": 1.9, "effective_density_of_valence_states_at_300_K_per_cm3": 6.6e+19, "distance_to_the_next_valence_band_of_its_spin_eV": 0.0}, "structure": {"cell": {"a": 5.812, "c": 7.888}, "sites": [["Ba", "4d", 0, 0.5, 0.25], ["Co", "2a", 0, 0, 0], ["Nb", "2b", 0, 0, 0.5], ["O", "4e", 0, 0, 0.2416], ["O", "8h", 0.259, 0.259, 0]], "relaxed_in": "r²SCAN+U (U = 2.3 eV on Co)", "starting_structure": "a calculated one from the Materials Project"}, "ground_state": {"method": "r²SCAN+U", "program": "dft", "energy_above_hull_meV_per_atom": 27, "magnetic_order": "antiferromagnetic", "kind_of_order_is_decided_in_this_method": false}, "notes_on_the_results": {"notes": ["The gap of these bands, 1.51 eV, is well under HSE06's, 2.59, but HSE06 can overstate the gaps of such compounds, so either may be the nearer.", "The magnetic cell is twice as large as the crystal's primitive cell. That folds the bands, so the next band can be the same one, brought from another wavevector.", "The remaining notes are on the crystal's structure and ground state.", "The crystal's relaxation began in space group Fm-3m with 10 atoms in the primitive cell, and didn't keep that symmetry.", "The crystal lies 27 meV per atom above another structure of this formula, one built by analogy with a form of Ba₂CrNbO₆, in space group P6_3/mmc."], "on_the_method": {"known_error": "We have no test on magnets or on bands as narrow as its electrons', whose masses depend strongly on the functional and the U, and whose real carriers often hop as small polarons."}}, "run_times": {"this_property": ["r²SCAN+U single point with band energies, 5 runs (20 atoms, 192 k-points, spin-polarised): from 33 s (bands at 72 k-points) to 82 s (bands at 320 k-points) on 16 vCPUs (AMD EPYC), summing to 4.5 min.", "BoltzTraP2, band interpolation and Boltzmann transport (20 atoms, 18 bands, 594 irreducible k-points): 11 s on 4 vCPUs (AMD EPYC).", "Together these used 72 vCPU-minutes."]}}